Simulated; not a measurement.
{"formula": "Na2(NH3)3BC3N3", "space_group": "Cmc2_1", "property": "band gap under pressure", "method": {"name": "r²SCAN+rVV10, from cells of slightly less and more volume with the shape and atoms relaxed, at 0 K", "program": "dft", "known_error": "In our tests of r²SCAN on nine mostly stiff crystals without moments, the gap's dE/d ln V was on average 1.0 eV from the measured one and its dE/dP 7 meV per GPa, though a soft crystal's error per GPa can be many times that."}, "notes": ["The remaining notes are on the crystal's structure and ground state.", "The gap in r²SCAN+rVV10 is typically 20 to 30% too narrow, by our tests."], "caution": "Some of these results are doubtful; see the notes after them.", "structure": {"cell": {"a": 7.863, "b": 10.366, "c": 11.376}, "sites": [["Na", "4a", 0, 0.0269, 0], ["Na", "4a", 0, 0.141, 0.2399], ["B", "4a", 0, 0.2832, 0.8386], ["C", "4a", 0, 0.1703, 0.756], ["C", "8b", 0.1623, 0.3484, 0.8742], ["N", "4a", 0, 0.085, 0.6882], ["N", "4a", 0, 0.373, 0.2126], ["N", "8b", 0.2127, 0.0979, 0.4028], ["N", "8b", 0.2577, 0.1444, 0.0835], ["H", "4a", 0, 0.3773, 0.1233], ["H", "8b", 0.1036, 0.4233, 0.2402], ["H", "8b", 0.163, 0.3612, 0.6543], ["H", "8b", 0.1942, 0.4195, 0.5242], ["H", "8b", 0.2193, 0.267, 0.5482]], "relaxed_in": "r²SCAN+rVV10", "starting_structure": "a calculated one from the Materials Cloud three-dimensional crystals database, as copied in the data set Massive Atomic Diversity"}, "values": {"gap_slope_with_pressure_meV_per_GPa": null, "gap_slope_with_log_volume_eV": null, "least_direct_gap_slope_with_log_volume_eV": null, "hydrostatic_bulk_modulus_GPa": 15.3}, "ground_state": {"method": "r²SCAN+rVV10", "program": "dft", "energy_above_hull_meV_per_atom": 179, "band_gap_eV": 2.57, "magnetic_order": "none"}, "notes_on_the_results": {"notes": ["With 2% less and more volume (steps of 0.02 in ln V), and the shape and atoms relaxed, the pressure changes by +0.33 and −0.28 GPa, which is a bulk modulus of 15.3 GPa. Each 1% of volume changes a by 0.33%, b by 0.41% and c by 0.27%.", "The r²SCAN+rVV10 gap changes by +1 meV when squeezed and by −16 meV when stretched. Those make no single slope. The squeezed side alone gives a dE/d ln V of −0.03 eV and the stretched side −0.78, and neither counts as a result.", "The least direct gap changes by +1 meV when squeezed and by −16 meV when stretched. Those make no single slope. The squeezed side alone gives a dE/d ln V of −0.03 eV and the stretched side −0.78, and neither counts as a result.", "Its elastic constants didn't settle whether the structure is mechanically stable, and these results are for it with its symmetry kept."]}, "run_times": {"this_property": ["r²SCAN+rVV10 relaxation in a fixed cell, 8 runs (42 atoms, 96 k-points): from 25 s (3 steps) to 92 s (7 steps) on 16 vCPUs, summing to 6.2 min.", "r²SCAN+rVV10 single point with band energies, 3 runs (42 atoms, 18 k-points, bands at 23 k-points): 6 to 14 s each on 16 vCPUs, summing to 31 s.", "Together these used 1.8 vCPU-hours."]}}